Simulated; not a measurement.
{"series": "The ions of Ru(CO)₂₋ₙ(PF3)ₙ, in the gas", "what_changes": "the number of CO ligands that PF3 replaces, n", "about": "These values are gathered from the members' own records, and the series may have further members that aren't given here. A pair of members is compared in the methods that have both. The methods disagree on it if two put it in opposite orders, each by more than any stated margin, and it's otherwise too close to tell if one is within that margin. Signs are counted likewise. A percentage is null where the mean size is within the margin. Agreement between methods doesn't show that they're right.", "quantities": [{"quantity": "the vertical ionisation energy, in eV", "methods_and_checks": ["Single points in PySCF, in a triple-zeta basis with diffuse functions (quadruple zeta for CCSD(T)), on ωB97X-D3(BJ) structures, with a shared spin–orbit shift and, unless the value is vertical, zero-point energy. A member may never have been made. The check that follows covers only the members that are marked as within it. On 24 measured vertical ionisation energies of transition metals' compounds (d⁰ and d¹⁰ halides and oxides, metallocenes and two carbonyls), ωB97M-V is off by a mean of 0.22 eV (2.3%), which passes the limit of 5% that was set beforehand, as do its trends."], "members": [{"member": "Ru(CO)2", "ωB97M-V": 7.45, "PBE0-D3(BJ)": 7.56, "r²SCAN-D4": 7.63, "B2GP-PLYP-D3(BJ)": 7.89, "CCSD(T)": 7.74}, {"member": "Ru(CO)(PF3)", "note": "The triplet of Ru(CO)(PF3) lies too close to its singlet to be sure of its spin.", "ωB97M-V": 7.52, "PBE0-D3(BJ)": 7.57, "r²SCAN-D4": 7.58, "B2GP-PLYP-D3(BJ)": 7.9, "CCSD(T)": 7.81}, {"member": "Ru(PF3)2", "note": "The methods disagree on the spin of Ru(PF3)2: the singlet is lower in r²SCAN-D4 and B2GP-PLYP-D3(BJ), by up to 0.31 eV. The relaxed Ru(PF3)2 is taken as the triplet in every method.", "ωB97M-V": 7.7, "PBE0-D3(BJ)": 7.79, "r²SCAN-D4": 7.74, "B2GP-PLYP-D3(BJ)": 7.89}], "agreement": {"margin": 0.05, "all methods": {"on_each_member's_sign": {"agree": 3, "disagree": 0}, "on_each_pair's_order": {"agree": 0, "disagree": 0, "too_close_to_tell": 3}}, "PBE0-D3(BJ) against ωB97M-V": {"on_each_member's_sign": {"agree": 3, "disagree": 0}, "on_each_pair's_order": {"agree": 2, "disagree": 0, "too_close_to_tell": 1}, "mean_difference": 0.0833, "mean_absolute_difference_as_percent_of_the_mean_size": 1.1, "mean_absolute_difference_in_changes_between_members_as_percent_of_their_mean_size": 24.0}, "r²SCAN-D4 against ωB97M-V": {"on_each_member's_sign": {"agree": 3, "disagree": 0}, "on_each_pair's_order": {"agree": 2, "disagree": 0, "too_close_to_tell": 1}, "mean_difference": 0.0933, "mean_absolute_difference_as_percent_of_the_mean_size": 1.2, "mean_absolute_difference_in_changes_between_members_as_percent_of_their_mean_size": 56.0}, "B2GP-PLYP-D3(BJ) against ωB97M-V": {"on_each_member's_sign": {"agree": 3, "disagree": 0}, "on_each_pair's_order": {"agree": 0, "disagree": 0, "too_close_to_tell": 3}, "mean_difference": 0.337, "mean_absolute_difference_as_percent_of_the_mean_size": 4.5, "mean_absolute_difference_in_changes_between_members_as_percent_of_their_mean_size": 100.0}, "CCSD(T) against ωB97M-V": {"on_each_member's_sign": {"agree": 2, "disagree": 0}, "on_each_pair's_order": {"agree": 1, "disagree": 0}, "mean_difference": 0.29, "mean_absolute_difference_as_percent_of_the_mean_size": 3.9, "mean_absolute_difference_in_changes_between_members_as_percent_of_their_mean_size": 0.0}}}, {"quantity": "the adiabatic ionisation energy, in eV", "methods_and_checks": ["Single points in PySCF, in a triple-zeta basis with diffuse functions (quadruple zeta for CCSD(T)), on ωB97X-D3(BJ) structures, with a shared spin–orbit shift and, unless the value is vertical, zero-point energy. A member may never have been made. Each ion has the lowest form that any start reached. Other isomers weren't searched for, and may lie lower. The check that follows covers only the members that are marked as within it. On 23 measured adiabatic ionisation energies of transition metals' compounds (small oxides, carbonyls, Cp compounds and three monofluorides), ωB97M-V is off by a mean of 0.22 eV (2.9%), which passes the limit of 5% that was set beforehand, as do its trends."], "members": [{"member": "Ru(CO)2", "note": "ωB97M-V is 0.42 eV from CCSD(T) for this value, so the main value is unsure.", "ωB97M-V": 7.21, "PBE0-D3(BJ)": 7.44, "r²SCAN-D4": 7.6, "B2GP-PLYP-D3(BJ)": 7.82, "CCSD(T)": 7.63}, {"member": "Ru(CO)(PF3)", "note": "The triplet of Ru(CO)(PF3) lies too close to its singlet to be sure of its spin.", "ωB97M-V": 7.15, "PBE0-D3(BJ)": 7.28, "r²SCAN-D4": 7.36, "B2GP-PLYP-D3(BJ)": 7.65, "CCSD(T)": 7.5}, {"member": "Ru(PF3)2", "note": "The methods disagree on the spin of Ru(PF3)2: the singlet is lower in r²SCAN-D4 and B2GP-PLYP-D3(BJ), by up to 0.31 eV. The relaxed Ru(PF3)2 is taken as the triplet in every method.", "ωB97M-V": 7.13, "PBE0-D3(BJ)": 7.17, "r²SCAN-D4": 7.17, "B2GP-PLYP-D3(BJ)": 7.22}], "agreement": {"margin": 0.05, "all methods": {"on_each_member's_sign": {"agree": 3, "disagree": 0}, "on_each_pair's_order": {"agree": 2, "disagree": 0, "too_close_to_tell": 1}}, "PBE0-D3(BJ) against ωB97M-V": {"on_each_member's_sign": {"agree": 3, "disagree": 0}, "on_each_pair's_order": {"agree": 2, "disagree": 0, "too_close_to_tell": 1}, "mean_difference": 0.133, "mean_absolute_difference_as_percent_of_the_mean_size": 1.9, "mean_absolute_difference_in_changes_between_members_as_percent_of_their_mean_size": 237.5}, "r²SCAN-D4 against ωB97M-V": {"on_each_member's_sign": {"agree": 3, "disagree": 0}, "on_each_pair's_order": {"agree": 2, "disagree": 0, "too_close_to_tell": 1}, "mean_difference": 0.213, "mean_absolute_difference_as_percent_of_the_mean_size": 3.0, "mean_absolute_difference_in_changes_between_members_as_percent_of_their_mean_size": 437.5}, "B2GP-PLYP-D3(BJ) against ωB97M-V": {"on_each_member's_sign": {"agree": 3, "disagree": 0}, "on_each_pair's_order": {"agree": 2, "disagree": 0, "too_close_to_tell": 1}, "mean_difference": 0.4, "mean_absolute_difference_as_percent_of_the_mean_size": 5.6, "mean_absolute_difference_in_changes_between_members_as_percent_of_their_mean_size": 650.0}, "CCSD(T) against ωB97M-V": {"on_each_member's_sign": {"agree": 2, "disagree": 0}, "on_each_pair's_order": {"agree": 1, "disagree": 0}, "mean_difference": 0.385, "mean_absolute_difference_as_percent_of_the_mean_size": 5.4, "mean_absolute_difference_in_changes_between_members_as_percent_of_their_mean_size": 116.7}}}, {"quantity": "the adiabatic electron affinity, in eV", "methods_and_checks": ["Single points in PySCF, in a triple-zeta basis with diffuse functions (quadruple zeta for CCSD(T)), on ωB97X-D3(BJ) structures, with a shared spin–orbit shift and, unless the value is vertical, zero-point energy. A member may never have been made. Each ion has the lowest form that any start reached. Other isomers weren't searched for, and may lie lower. The check that follows covers only the members that are marked as within it. On 36 measured adiabatic electron affinities of transition metals' compounds (mostly oxides and carbonyls, with only two halides), ωB97M-V is off by a mean of 0.20 eV (9.8%), which passes the limit of 12% that was set beforehand, as do its trends."], "members": [{"member": "Ru(CO)2", "ωB97M-V": 1.18, "PBE0-D3(BJ)": 1.37, "r²SCAN-D4": 1.5, "B2GP-PLYP-D3(BJ)": 1.38, "CCSD(T)": 1.32}, {"member": "Ru(CO)(PF3)", "note": "The triplet of Ru(CO)(PF3) lies too close to its singlet to be sure of its spin.", "ωB97M-V": 1.56, "PBE0-D3(BJ)": 1.64, "r²SCAN-D4": 1.71, "B2GP-PLYP-D3(BJ)": 1.65, "CCSD(T)": 1.54}, {"member": "Ru(PF3)2", "note": "The methods disagree on the spin of Ru(PF3)2: the singlet is lower in r²SCAN-D4 and B2GP-PLYP-D3(BJ), by up to 0.31 eV. The relaxed Ru(PF3)2 is taken as the triplet in every method.", "ωB97M-V": 1.9, "PBE0-D3(BJ)": 1.91, "r²SCAN-D4": 1.96, "B2GP-PLYP-D3(BJ)": 2.2}], "agreement": {"margin": 0.05, "all methods": {"on_each_member's_sign": {"agree": 3, "disagree": 0}, "on_each_pair's_order": {"agree": 3, "disagree": 0}}, "PBE0-D3(BJ) against ωB97M-V": {"on_each_member's_sign": {"agree": 3, "disagree": 0}, "on_each_pair's_order": {"agree": 3, "disagree": 0}, "mean_difference": 0.0933, "mean_absolute_difference_as_percent_of_the_mean_size": 6.0, "mean_absolute_difference_in_changes_between_members_as_percent_of_their_mean_size": 25.0}, "r²SCAN-D4 against ωB97M-V": {"on_each_member's_sign": {"agree": 3, "disagree": 0}, "on_each_pair's_order": {"agree": 3, "disagree": 0}, "mean_difference": 0.177, "mean_absolute_difference_as_percent_of_the_mean_size": 11.4, "mean_absolute_difference_in_changes_between_members_as_percent_of_their_mean_size": 36.1}, "B2GP-PLYP-D3(BJ) against ωB97M-V": {"on_each_member's_sign": {"agree": 3, "disagree": 0}, "on_each_pair's_order": {"agree": 3, "disagree": 0}, "mean_difference": 0.197, "mean_absolute_difference_as_percent_of_the_mean_size": 12.7, "mean_absolute_difference_in_changes_between_members_as_percent_of_their_mean_size": 29.2}, "CCSD(T) against ωB97M-V": {"on_each_member's_sign": {"agree": 2, "disagree": 0}, "on_each_pair's_order": {"agree": 1, "disagree": 0}, "mean_difference": 0.06, "mean_absolute_difference_as_percent_of_the_mean_size": 5.8, "mean_absolute_difference_in_changes_between_members_as_percent_of_their_mean_size": 42.1}}}, {"quantity": "the peak of the total cross section for ionisation by electrons, in Å²", "methods_and_checks": ["The binary-encounter-Bethe (BEB) model, on PySCF's Hartree–Fock orbitals with its threshold moved to DFT's ionisation energy, or on G₀W₀'s levels from ωB97X-D3(BJ). Both have core potentials beyond Ne. On 1 measured peak cross section of a transition metal's compound, BEB on Hartree–Fock's levels is off by 0.30 Å² (2.0%), but that is too few to judge."], "members": [{"member": "Ru(CO)2", "BEB on Hartree–Fock's levels": 11.6, "BEB on G₀W₀'s levels": 13.5}, {"member": "Ru(CO)(PF3)", "note": "The triplet of Ru(CO)(PF3) lies too close to its singlet to be sure of its spin.", "BEB on Hartree–Fock's levels": 13.8, "BEB on G₀W₀'s levels": 16.3}, {"member": "Ru(PF3)2", "note": "The methods disagree on the spin of Ru(PF3)2: the singlet is lower in r²SCAN-D4 and B2GP-PLYP-D3(BJ), by up to 0.31 eV. The relaxed Ru(PF3)2 is taken as the triplet in every method.", "BEB on Hartree–Fock's levels": 15.4, "BEB on G₀W₀'s levels": 18.7}], "agreement": {"BEB on G₀W₀'s levels against BEB on Hartree–Fock's levels": {"on_each_member's_sign": {"agree": 3, "disagree": 0}, "on_each_pair's_order": {"agree": 3, "disagree": 0}, "mean_difference": 2.57, "mean_absolute_difference_as_percent_of_the_mean_size": 18.9, "mean_absolute_difference_in_changes_between_members_as_percent_of_their_mean_size": 36.8}}}, {"quantity": "the mean static electronic polarisability, in Å³", "methods_and_checks": ["ωB97M-V without its VV10 term, in PySCF, with all electrons in x2c-TZVPPall and diffuse functions. The polarisability is the electronic part alone, from the dipole in small static fields. The check that follows covers only the members that are marked as within it. On 16 measured polarisabilities (of hydrides, halides, three metallocenes and OsO4), ωB97M-V is off by a mean of 0.31 Å³ (3.6%), which passes the limit of 6% that was set beforehand, as do its trends."], "members": [{"member": "Ru(CO)2", "ωB97M-V": 10.3}, {"member": "Ru(CO)(PF3)", "note": "The triplet of Ru(CO)(PF3) lies too close to its singlet to be sure of its spin.", "ωB97M-V": 11.4}, {"member": "Ru(PF3)2", "note": "The methods disagree on the spin of Ru(PF3)2: the singlet is lower in r²SCAN-D4 and B2GP-PLYP-D3(BJ), by up to 0.31 eV. The relaxed Ru(PF3)2 is taken as the triplet in every method.", "ωB97M-V": 12.7}]}]}